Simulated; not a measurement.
{"material": "YRh₂ on Si(110)", "family": "metallic compounds on silicon and germanium", "design": {"semiconductor": "Si", "face": "(110)", "contact": "YRh2"}, "name": "YRh₂ on Si(110)", "semiconductor": "Si", "semiconductor_face": "(110)", "contact": "YRh2", "contact_structure": "relaxed from COD 1537870", "contact_space_group": "Fd-3m", "spin": "none, so any magnetic order is left out", "terminating_element": null, "segregated_element": null, "method": "Periodic cells of alternating semiconductor and contact, each with two interfaces and its own orientation of the contact, which takes the strain. The learned potential PET-MAD chose each cell's endings and arrangement. Our DFT code then relaxed all but the semiconductor's middle in r²SCAN (PAW, 480 eV). A barrier joins r²SCAN's Fermi level to the bulk's HSE06 band edges through the electrostatic potential in that middle, with spin–orbit coupling in the valence edge. It and the interface energy are means of the cell's two interfaces. The interface energy is against the bulk semiconductor and the strained contact, whose strain energy is the learned potential's, at the chemical potentials given, which are in the middle of any range that is left free, and against the pure element for any added atoms. That with no reservoir has each cell at the potentials that favour it least, of those that the two crystals allow. A relaxation has settled once its forces are under 0.12 eV/Å and the next step promises under 0.03 eV, or once they are under 0.35 eV/Å and two steps have gained under 0.03 eV.", "check_against_measurements": {"summary": "This method failed its comparison with measurements on such contacts. Against published barriers of 12 compound contacts on Si and Ge, half of them sputtered nitrides and most with one reading, it was 0.30 eV off (root mean square). The difference between two contacts was 0.36 eV off, which is worse than the 0.26 eV of predicting none, and had the right sign in only 7 of 18 pairs that differ by 0.2 eV or more. Three of the nitrides, including the worst miss, had an amorphous layer at the interface, which the calculation lacks, but it fails without them too. SiGe and interface energies are unchecked. So these values are this method's, and aren't known to be a real contact's.", "properties": {}}, "notes": ["every interface is clean and at 0 K; the search lets the outer 3 to 4 Å of each crystal mix, which for a reactive metal can take up most or all of the contact, as that may be only 11 Å thick", "the search is short and can miss the lowest arrangement, and the barriers have no image lowering or band bending", "the k-mesh is shifted to leave out the zone's centre, so states at a band's very edge aren't sampled; a negative barrier means that the Fermi level lies in the band, and its size is rough", "VASP supplied the band edges' small steps from the k-mesh to the true extrema, and the spin–orbit shift"], "caution": "Some of these results are doubtful; see the notes after them.", "electron_barrier_eV": 0.67, "hole_barrier_eV": 0.45, "hse06_band_gap_eV": 1.12, "interface_energy_J_per_m2": -0.94, "interface_energy_with_no_reservoir_J_per_m2": -0.49, "values_are": "means over the cells", "cells_without_a_result": 0, "barrier_standard_error_eV": 0.14, "barrier_standard_error_is": "from the 0.14 eV by which such a contact's cells usually scatter", "chemical_potentials_against_the_elements_eV": {"Si": 0.0, "Y": -1.18, "Rh": -0.59}, "cells": [{"contact_face": "(110)", "contact_strains_percent": [2.6, 2.6], "area_angstrom2": 41.8, "formula": "Rh24Si52Y10", "electron_barrier_eV": 0.67, "hole_barrier_eV": 0.45, "interface_energy_J_per_m2": -0.94, "k_mesh": [6, 4, 1], "largest_force_eV_per_angstrom": 0.115, "relaxation_settled": true, "thickest_mixed_layer_angstrom": 3.1, "contact_atoms": 34, "contact_atoms_over_3.6_angstrom_from_the_semiconductors": 14, "structure_from_the_learned_potential": {"lattice_angstrom": [[0.0, 5.44, 0.0], [-7.693, 0.0, 0.0], [-0.987, -2.519, 37.82]], "species": ["Y", "Rh", "Rh", "Y", "Rh", "Rh", "Si", "Si", "Y", "Rh", "Rh", "Si", "Si", "Rh", "Si", "Si", "Si", "Si", "Si", "Si", "Si", "Si", "Si", "Si", "Si", "Si", "Si", "Si", "Si", "Si", "Si", "Si", "Si", "Si", "Si", "Si", "Si", "Si", "Si", "Si", "Si", "Si", "Si", "Si", "Si", "Si", "Si", "Si", "Si", "Si", "Si", "Si", "Si", "Si", "Si", "Si", "Si", "Rh", "Rh", "Si", "Si", "Si", "Rh", "Y", "Si", "Si", "Rh", "Rh", "Rh", "Y", "Y", "Rh", "Rh", "Rh", "Y", "Rh", "Y", "Rh", "Rh", "Rh", "Y", "Rh", "Y", "Rh", "Rh", "Rh"], "cartesian_positions_angstrom": [[-2.625, 5.328, -15.278], [-7.498, 1.304, -15.135], [-7.514, 4.086, -15.074], [-4.687, 2.729, -15.015], [-5.459, 5.449, -13.817], [-1.81, 2.567, -13.692], [-7.151, 2.706, -13.24], [-3.471, 1.136, -12.821], [-0.583, 0.094, -12.44], [-3.417, 4.34, -12.099], [-5.422, 1.934, -11.871], [-5.656, 4.277, -11.811], [-1.721, 2.964, -11.351], [-7.301, 3.379, -10.499], [-3.804, 0.001, -9.954], [-1.885, 1.376, -9.591], [-5.8, 1.386, -9.596], [-7.663, -0.006, -9.429], [-3.83, 4.162, -7.844], [-1.956, 2.726, -7.67], [-5.708, 2.752, -7.696], [-0.0, 4.014, -7.606], [-5.743, 1.365, -5.776], [-1.943, 1.355, -5.76], [-3.844, -0.024, -5.816], [0.005, 0.025, -5.743], [-3.846, 4.08, -3.846], [0.0, 4.08, -3.846], [-1.923, 2.72, -3.846], [-5.77, 2.72, -3.846], [-1.923, 1.36, -1.923], [-5.77, 1.36, -1.923], [0.0, 0.0, -1.923], [-3.846, 0.0, -1.923], [0.0, 4.08, 0.0], [-3.846, 4.08, 0.0], [-5.77, 2.72, 0.0], [-1.923, 2.72, 0.0], [-5.77, 1.36, 1.923], [-1.923, 1.36, 1.923], [-3.846, 0.0, 1.923], [0.0, 0.0, 1.923], [-3.846, 4.08, 3.846], [0.0, 4.08, 3.846], [-1.923, 2.72, 3.846], [-5.77, 2.72, 3.846], [-1.895, 1.362, 5.81], [-5.812, 1.346, 5.728], [-0.01, -0.036, 5.798], [-3.849, 0.033, 5.75], [-3.799, 3.961, 7.546], [-5.812, 2.722, 7.622], [-1.871, 2.662, 7.786], [-0.059, 4.17, 7.848], [-5.712, 1.211, 9.432], [-4.126, 4.869, 9.63], [-0.17, 0.281, 9.826], [-1.376, 2.408, 10.155], [-4.592, 2.82, 10.887], [-2.939, 1.01, 10.988], [-6.894, 2.925, 11.054], [-2.772, 4.069, 11.725], [-0.568, 4.568, 11.908], [-5.521, 0.015, 12.263], [-0.698, 1.437, 12.437], [-4.161, 2.55, 13.204], [-2.712, 0.463, 13.345], [-6.598, 2.691, 13.413], [-4.586, 4.168, 14.854], [-1.737, 3.002, 14.847], [-7.486, 0.17, 15.001], [-4.741, 1.359, 15.061], [-2.685, 0.155, 16.138], [-6.582, 2.914, 16.157], [-3.718, 2.862, 17.475], [-0.801, 1.541, 17.455], [-5.571, 0.128, 17.606], [-0.788, 4.259, 17.492], [-6.532, 2.871, 18.755], [-2.725, 0.166, 18.774], [-7.573, 0.171, 20.118], [-4.645, 4.245, 20.13], [-1.705, 2.893, 19.972], [-4.652, 1.505, 20.112], [-2.703, 0.16, 21.399], [-6.605, 2.872, 21.374]]}, "structure_relaxed_in_r2scan": {"lattice_angstrom": [[0.0, 5.44, 0.0], [-7.693, 0.0, 0.0], [-0.993, -2.518, 37.844]], "species": ["Y", "Rh", "Rh", "Y", "Rh", "Rh", "Si", "Si", "Y", "Rh", "Rh", "Si", "Si", "Rh", "Si", "Si", "Si", "Si", "Si", "Si", "Si", "Si", "Si", "Si", "Si", "Si", "Si", "Si", "Si", "Si", "Si", "Si", "Si", "Si", "Si", "Si", "Si", "Si", "Si", "Si", "Si", "Si", "Si", "Si", "Si", "Si", "Si", "Si", "Si", "Si", "Si", "Si", "Si", "Si", "Si", "Si", "Si", "Rh", "Rh", "Si", "Si", "Si", "Rh", "Y", "Si", "Si", "Rh", "Rh", "Rh", "Y", "Y", "Rh", "Rh", "Rh", "Y", "Rh", "Y", "Rh", "Rh", "Rh", "Y", "Rh", "Y", "Rh", "Rh", "Rh"], "cartesian_positions_angstrom": [[-2.618, 5.34, -15.259], [-7.487, 1.308, -15.137], [-7.492, 4.074, -15.086], [-4.693, 2.76, -14.978], [-5.451, 5.468, -13.866], [-1.81, 2.575, -13.743], [-7.175, 2.708, -13.202], [-3.432, 1.161, -12.822], [-0.566, 0.112, -12.427], [-3.419, 4.35, -12.104], [-5.39, 1.908, -11.886], [-5.646, 4.261, -11.884], [-1.767, 2.957, -11.367], [-7.304, 3.341, -10.614], [-3.8, 0.003, -9.945], [-1.885, 1.363, -9.583], [-5.832, 1.379, -9.62], [-7.676, -0.058, -9.445], [-3.843, 4.148, -7.843], [-1.953, 2.721, -7.663], [-5.73, 2.738, -7.709], [-0.011, 4.023, -7.579], [-5.742, 1.363, -5.775], [-1.952, 1.351, -5.757], [-3.849, -0.031, -5.818], [0.004, 0.028, -5.734], [-3.846, 4.08, -3.846], [0.0, 4.08, -3.846], [-1.923, 2.72, -3.846], [-5.77, 2.72, -3.846], [-1.923, 1.36, -1.923], [-5.77, 1.36, -1.923], [0.0, 0.0, -1.923], [-3.846, 0.0, -1.923], [0.0, 4.08, 0.0], [-3.846, 4.08, 0.0], [-5.77, 2.72, 0.0], [-1.923, 2.72, 0.0], [-5.77, 1.36, 1.923], [-1.923, 1.36, 1.923], [-3.846, 0.0, 1.923], [0.0, 0.0, 1.923], [-3.846, 4.08, 3.846], [0.0, 4.08, 3.846], [-1.923, 2.72, 3.846], [-5.77, 2.72, 3.846], [-1.887, 1.355, 5.81], [-5.814, 1.34, 5.731], [-0.015, -0.053, 5.802], [-3.84, 0.029, 5.75], [-3.803, 3.958, 7.548], [-5.809, 2.716, 7.618], [-1.87, 2.654, 7.78], [-0.045, 4.168, 7.875], [-5.679, 1.232, 9.441], [-4.116, 4.869, 9.64], [-0.157, 0.341, 9.8], [-1.35, 2.502, 10.136], [-4.574, 2.856, 10.895], [-2.906, 1.045, 10.957], [-6.865, 2.957, 11.073], [-2.746, 4.087, 11.722], [-0.542, 4.615, 11.889], [-5.508, 0.026, 12.269], [-0.673, 1.486, 12.452], [-4.108, 2.572, 13.203], [-2.694, 0.49, 13.312], [-6.565, 2.72, 13.443], [-4.587, 4.186, 14.869], [-1.74, 3.042, 14.843], [-7.479, 0.188, 14.976], [-4.744, 1.371, 15.044], [-2.668, 0.178, 16.16], [-6.636, 2.902, 16.203], [-3.76, 2.86, 17.437], [-0.81, 1.539, 17.491], [-5.609, 0.126, 17.588], [-0.805, 4.271, 17.527], [-6.548, 2.884, 18.775], [-2.771, 0.176, 18.764], [-7.594, 0.183, 20.163], [-4.636, 4.211, 20.108], [-1.739, 2.889, 19.999], [-4.679, 1.484, 20.106], [-2.737, 0.154, 21.371], [-6.625, 2.921, 21.338]]}}], "notes_on_the_results": {"notes": ["in its cell the two crystals have mixed, so the interface isn't abrupt: the barrier there is that of the mixed layer found, and not of the contact's own crystal and face, and the interface energy includes the heat of that reaction, as far as this thin cell and short search let it go", "the search could add or remove atoms at the chemical potentials given, as if from a reservoir, and the interface energy includes what that gained; had the two crystals been their only source, with pure elements left over, the same cells would give −0.49 J/m², or less if those elements reacted in turn"]}, "run_times": ["structure search with the learned potential PET-MAD, 3 runs (86 to 165 atoms): 439 to 933 s each on 16 vCPUs (AMD EPYC).", "r²SCAN relaxation in our DFT code (86 atoms): 74 s on 16 vCPUs (AMD EPYC).", "r²SCAN single point in our DFT code (86 atoms): 315 s on 16 vCPUs (AMD EPYC)."]}